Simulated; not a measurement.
{"formula": "HfC", "space_group": "Fm-3m", "property": "Raman spectrum", "method": {"name": "harmonic modes at Γ, from force constants by perturbation theory in r²SCAN", "program": "The DFT code, with our own scripts for the modes and their symmetries", "known_error": "In our tests on 8 metals, half of 23 measured Raman lines were met within 2.1%, but three were 13 to 15% off."}, "notes": ["The k-points can move a metal's low modes far: in our tests a denser mesh raised one by half in one metal, and made a large imaginary one real in another.", "The values leave out spin–orbit coupling."], "structure": {"cell": {"a": 4.641}, "sites": [["Hf", "4a", 0, 0, 0], ["C", "4b", 0.5, 0.5, 0.5]], "relaxed_in": "r²SCAN", "starting_structure": "a calculated one from the Materials Project"}, "values": {"lines_allowed_by_symmetry": 0, "strongest_line_cm-1": null, "strongest_line_percent_of_area": null, "strongest_line_efficiency_1e-9_per_cm_per_sr": 0, "total_efficiency_1e-9_per_cm_per_sr": 0, "lines": [], "optical_modes_by_where_symmetry_allows_them": {"infrared": "T1u"}}, "ground_state": {"method": "r²SCAN", "program": "dft", "energy_above_hull_meV_per_atom": 0, "magnetic_order": "none"}, "notes_on_the_results": {"notes": ["There is no first-order Raman line. Weaker scattering by pairs of phonons isn't calculated.", "A separate calculation of its harmonic spectrum, by frozen waves, found no imaginary mode at its own wavevectors."]}, "run_times": {"this_property": ["r²SCAN DFPT Γ-point phonons with their ground state (2 atoms, 20×20×20 k-mesh): 16 s on 16 vCPUs (AMD EPYC)."]}}